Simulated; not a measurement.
{"formula": "VN3S2Br2", "space_group": "P-1", "property": "orbital make-up of the electronic states", "method": {"name": "r²SCAN+rVV10, with Löwdin's projections of the states", "program": "our DFT code", "known_error": "In our tests on 61 crystals, our DFT code and VASP agreed within 0.05 eV on a centre and 1 point on a share nine times in ten, but another choice of orbitals often changes a share by 10 to 60% of itself, and typically moves a centre by 0.1 eV, or by 0.3 for an early metal's d and 0.7 for a metal's p."}, "notes": ["Our DFT code projects the states on free atoms' orbitals, made orthogonal by Löwdin's method, and our own script averages over energy, so counts and shares are approximate.", "A shell's centre is the mean energy of the middle 80% of its filled states, over all its element's atoms, and its marks are the means around their 10% and 90% points. Its count includes its share of the bonds, so a formally empty shell has one too.", "What a shell has below the lowest energy that is counted, as in the 2s bands of N, O and F, is left out, so its count can be short.", "Energies are from the valence-band top, and states are counted down to −12 eV. A shell may have gaps between its marks, so its centre is a mean and needn't be a level. Weight in a distant band can pull a mark far out, and the centre too.", "The shares of the highest filled and the lowest empty state are means over any states that are degenerate with them. Those within 0.3 eV can differ, since a flatter band nearby can outweigh that state.", "The rest of the states lies in shells that aren't named, such as most elements' outer s, or in no orbital, as between the atoms. Most metals' empty p shells aren't projected on, so their neighbours' counts and shares take in part of that weight.", "These states are calculated without spin–orbit coupling, which would split Br 4p."], "caution": "The crystal's structure or ground state is in some doubt; see the notes after the results.", "values": {"filled_shells": {"V 3d": {"electrons_per_atom": 3.3, "centre_eV": -3.04, "lower_mark_eV": -6.7, "upper_mark_eV": -0.6}, "N 2p": {"electrons_per_atom": 3.7, "centre_eV": -4.31, "lower_mark_eV": -7.7, "upper_mark_eV": -1.7}, "S 3p": {"electrons_per_atom": 2.8, "centre_eV": -4.93, "lower_mark_eV": -7.7, "upper_mark_eV": -1.2}, "Br 4p": {"electrons_per_atom": 5.4, "centre_eV": -2.26, "lower_mark_eV": -4.1, "upper_mark_eV": -0.9}}, "shares_within_0.3_eV_of_the_valence_band_top_percent": {"Br 4p": 28, "S 3p": 27, "V 3d": 24, "N 2p": 20, "the rest": 2}, "shares_within_0.3_eV_of_the_conduction_band_bottom_percent": {"V 3d": 52, "S 3p": 20, "N 2p": 16, "Br 4p": 9, "the rest": 3}, "shares_of_the_highest_filled_state_percent": {"Br 4p": 30, "S 3p": 27, "V 3d": 23, "N 2p": 19, "the rest": 1}, "shares_of_the_lowest_empty_state_percent": {"V 3d": 53, "S 3p": 21, "N 2p": 17, "Br 4p": 7, "the rest": 3}}, "structure": {"cell": {"a": 5.922, "b": 7.405, "c": 7.967, "alpha": 89.14, "beta": 80.05, "gamma": 71.31}, "sites": [["V", "2i", 0.2425, 0.4891, 0.3634], ["N", "2i", 0.0553, 0.1491, 0.8671], ["N", "2i", 0.0751, 0.3762, 0.61], ["N", "2i", 0.3426, 0.5953, 0.1852], ["S", "2i", 0.2216, 0.2052, 0.7124], ["S", "2i", 0.2298, 0.7609, 0.0669], ["Br", "2i", 0.2676, 0.1939, 0.2255], ["Br", "2i", 0.3284, 0.7177, 0.5638]], "relaxed_in": "r²SCAN+rVV10", "starting_structure": "a calculated one from the Materials Project"}, "ground_state": {"method": "r²SCAN+rVV10", "program": "our DFT code", "energy_above_hull_meV_per_atom": 321, "magnetic_order": "none"}, "notes_on_the_results": {"notes": ["The remaining notes are on the crystal's structure and ground state.", "At its size, the gap in r²SCAN+rVV10 is typically 20 to 40% too narrow, by our tests, and can be under half the real one."]}, "run_times": {"this_property": ["Our DFT code, r²SCAN+rVV10 single point with density of states (16 atoms, 96 k-points, 560-point k-mesh for the density of states): 55 s on 16 vCPUs (AMD EPYC)."]}}